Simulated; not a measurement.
{"step": "NH3* → NH2* + H*", "covered_by": "NH*, 12 in the cell, or 8.9 a nm²", "face": "Ru(10-15)", "about": "Part of a network of reactions for the thermal atomic layer deposition of Ru on itself. The slab was cut from the crystal at rev-vdW-DF2's lattice (a = 2.711, c = 4.276 Å), and is 7.2 Å thick, with its lowest 50% of atoms held. It has narrow (0001) terraces, between steps of both close-packed sorts. In rev-vdW-DF2's tests of this slab with Cl, CO and an adatom, a finer k-mesh than the energies' moved an energy of adsorption by up to 0.01 eV (0.6%), a wider cell (where the site was the same) by 0.01 eV (0.6%), and more held layers by 0.13 eV (7.0%), where the percentages are of those energies' mean size.", "method": "Plane-wave PAW DFT in our DFT code. rev-vdW-DF2 made the structures and vibrations, from starts that learned potentials proposed, and r²SCAN+rVV10, optB88-vdW and RPBE are single points on those structures. optB88-vdW is close kin to rev-vdW-DF2, so their agreement shows little. RPBE has no dispersion, so it binds large fragments too weakly, to the slab and to each other. A star marks what is adsorbed. Energies are electronic, with no zero-point energy unless they say so. PET-MAD ran with D3 dispersion. The slab is Ru80, with its lowest 40 atoms held, in a cell of 1.35 nm² by 22.5 Å, with a dipole correction. Its k-mesh is 2×2 shifted for structures and 3×3 for energies, which are extrapolated from a Gaussian smearing of 0.2 eV. Each energy had a search for lower electronic states. rev-vdW-DF2's also tested for a magnet, and the other methods have spin only where it found one. In a bond or a structure the slab's atoms are marked (s) and the layer's (l), and z is from the slab's highest atom under the layer alone. Atoms count as bonded within 1.22 times the sum of their covalent radii plus 0.1 Å, and hollows of different stacking aren't told apart. Wavenumbers are with the slab held still, so by the reduced mass the stretch of a bond to one of its atoms is too low, by up to about half where that atom is much the lighter. The layer is held still too, so the stretch of a heavy atom's bond to one of its light atoms can be several times too low. The layer's copies are spectators, and whatever the equation names is added to them. Every structure has that same count, which stay whole on the slab but are arranged anew, and its energy is taken against the layer alone, as its own search arranged it, which needn't be the lowest way. What is added can squeeze the spectators into the rest of a small cell, which can cost more than on a wide face at this coverage. Only a metal atom that is added, bare or in a complex, may bond to spectators, and not if one of its ligands is their like. Any other bond to one counts as another species, and so as another step. Whether such a layer would form, or last at a process's temperature, isn't tested here. Each reactant and product is at its lowest found, in a cell of its own with the whole layer.", "the_layer_alone_in_rev-vdW-DF2": {"copies_by_their_bonds": {"N to 3 Ru": 8, "N to 4 Ru": 2, "N to 2 Ru": 2}}, "search": "The learned potential PET-MAD began 18 scans and 40 guesses with the bonds half made, tried tops in 112 further arrangements of the spectators, and refined the lowest. DFT tried 3 of its lowest paths, and a lower one may exist. Moves between sites, of the spectators too, are taken to be faster than the step.", "known_errors": ["Against 15 barriers of small molecules on Ru, Rh, Ir and NiAl, derived from measurements (three are those of functionals that match molecular beams, one of them RPBE), the mean absolute error was 0.41 eV (46% of the mean size) in rev-vdW-DF2, 0.50 (55%) in r²SCAN+rVV10, 0.35 (39%) in optB88-vdW and 0.16 (18%) in RPBE. On average rev-vdW-DF2 put the 7 from the gas 0.56 eV (77%) too low, the 5 splittings on the surface 0.29 eV (31%) too low and the 3 recombinations 0.28 eV (22%) too high. In rev-vdW-DF2, 29 differences between them of over 0.2 eV (0.87 on average) were 58% off, and 86% had the right sign. So rev-vdW-DF2 missed our pass mark (0.2 eV and 25%, with differences under 50% off and 85% right in sign). RPBE met it. Trends between faces are barely tested. No measured case had a halogen, a precursor or a large ligand, or was on Mo or a silicide.", "That check is of clean faces. Among spectators only two values were checked, water's binding among O on Ru and CO's barrier to burning among O on Rh (with 0.44 of a layer, against the measured 0.5), and the mean absolute error was 0.18 eV (20% of the mean size) in rev-vdW-DF2, 0.33 (37%) in r²SCAN+rVV10, 0.18 (21%) in optB88-vdW and 0.27 (30%) in RPBE. These are too few for a pass.", "A lower arrangement may exist. A fragment that is no step's reactant has seldom had such a start.", "Of 161 random states and tops on covered faces, a search twice as long from another seed found one lower by over 0.1 eV for 29 (18%), by 1.12 eV at most, and only a higher one for 25. It found one for 1 of the 2 that had none.", "In 14 random cases with no spin in the narrower cells, VASP's r²SCAN+rVV10 gave the saddles' heights over their two ends within 0.008 eV of this program's on average (1.0% of their mean size), and 0.04 eV at worst."], "outcome": "The top is a saddle that was converged on DFT's forces, with a negative curvature along its mode. DFT relaxations from its two sides gave the structures before and after it. Those could stop at 0.05 eV/Å, so either may be a shelf and no true minimum.", "top_above_the_reactants_eV": {"covered": {"rev-vdW-DF2": 1.28, "r²SCAN+rVV10": 1.35, "optB88-vdW": 1.34, "RPBE": 1.31, "range": "0.07 eV, 5% of their mean size (0.07 eV without RPBE)"}, "clean": {"rev-vdW-DF2": 0.84, "r²SCAN+rVV10": 0.86, "optB88-vdW": 0.89, "RPBE": 0.94}}, "top_above_the_free_molecule_eV": {"covered": {"rev-vdW-DF2": 0.4, "r²SCAN+rVV10": 0.31, "optB88-vdW": 0.49, "RPBE": 1.31, "range": "1.00 eV, 159% of their mean size (0.18 eV without RPBE)", "signs": "agree"}, "clean": {"rev-vdW-DF2": -0.5, "r²SCAN+rVV10": -0.62, "optB88-vdW": -0.45, "RPBE": 0.09}}, "top_above_the_products_eV": {"covered": {"rev-vdW-DF2": 1.59, "r²SCAN+rVV10": 1.68, "optB88-vdW": 1.59, "RPBE": 1.59, "range": "0.09 eV, 6% of their mean size (0.09 eV without RPBE)"}, "clean": {"rev-vdW-DF2": 1.42, "r²SCAN+rVV10": 1.5, "optB88-vdW": 1.45, "RPBE": 1.45}}, "reaction_energy_eV": {"covered": {"rev-vdW-DF2": -0.31, "r²SCAN+rVV10": -0.34, "optB88-vdW": -0.25, "RPBE": -0.29, "range": "0.09 eV, 30% of their mean size (0.09 eV without RPBE)", "signs": "agree"}, "clean": {"rev-vdW-DF2": -0.58, "r²SCAN+rVV10": -0.64, "optB88-vdW": -0.56, "RPBE": -0.51}}, "rise_of_the_top_from_the_clean_face_eV": {"rev-vdW-DF2": 0.9, "r²SCAN+rVV10": 0.93, "optB88-vdW": 0.93, "RPBE": 1.22, "range": "0.32 eV, 32% of their mean size (0.03 eV without RPBE)", "signs": "agree"}, "rates": {"about": "By transition-state theory, at kT/h over the highest in free energy of the top and the two sides, with no tunnelling, diffusion or count of equivalent paths. Where two fragments meet, a constant is per site, and is to be multiplied by both coverages. The adsorbate's atoms vibrate harmonically on a rigid slab, with imaginary modes and those under 50 cm⁻¹ raised to that, which understates the entropy of what is loosely bound. They leave out the layer's own vibrations and the entropy of its arrangements.", "°C": [200, 300, 400], "forward": {"rev-vdW-DF2_zero_point_change_to_the_top_eV": -0.27, "rev-vdW-DF2_prefactor_over_the_top_at_300_°C_per_s": "2.3e+13", "log10_rate_constant_per_s": {"rev-vdW-DF2": [2.5, 4.5, 5.9], "r²SCAN+rVV10": [1.7, 3.9, 5.4], "optB88-vdW": [1.8, 4.0, 5.5], "RPBE": [2.1, 4.2, 5.7], "range": [0.8, 0.6, 0.5], "range_without_RPBE": [0.8, 0.6, 0.5]}}, "backward": {"rev-vdW-DF2_zero_point_change_to_the_top_eV": -0.11, "rev-vdW-DF2_prefactor_over_the_top_at_300_°C_per_s": "2.7e+13", "log10_rate_constant_per_s": {"rev-vdW-DF2": [-2.4, 0.4, 2.5], "r²SCAN+rVV10": [-3.4, -0.4, 1.8], "optB88-vdW": [-2.4, 0.5, 2.5], "RPBE": [-2.5, 0.4, 2.4], "range": [1.0, 0.9, 0.7], "range_without_RPBE": [1.0, 0.9, 0.7]}}, "from_the_gas": {"about": "Of an ideal gas that is trapped at every collision, and then either leaves or takes this step, on 15 sites a nm². It assumes a free way to where the path begins, which may be a ready hole in the layer, so the real chance may be orders of magnitude lower.", "collisions_per_site_and_s_at_10_Pa": [20000.0, 18000.0, 16000.0], "log10_chance_per_collision_if_the_way_in_is_free": {"rev-vdW-DF2": [-5.6, -5.0, -4.5], "r²SCAN+rVV10": [-4.6, -4.2, -3.9], "optB88-vdW": [-6.5, -5.8, -5.2], "RPBE": [-15.3, -13.0, -11.4], "range": [10.7, 8.8, 7.5], "range_without_RPBE": [1.9, 1.6, 1.3]}}}, "in_rev-vdW-DF2": {"apart": {"NH3*": "N to 1 Ru", "H*": "H to 2 Ru", "NH2*": "N to 2 Ru"}, "along_the_path": {"before": {"eV_against_the_top_on_the_structures_mesh": -1.19, "parting_N1–H3_Å": 1.03, "bonded": "N to 1 Ru"}, "top": {"eV_against_the_top_on_the_structures_mesh": 0.0, "parting_N1–H3_Å": 1.77, "bonded": "N to 1 Ru; H to 1 Ru"}, "after": {"eV_against_the_top_on_the_structures_mesh": -0.29, "parting_N1–H3_Å": 2.37, "bonded": "N to 1 Ru; H to 4 Ru"}}, "at_the_top": {"bonds_to_the_slab_Å": {"N1–Ru(s)": [2.11], "H3–Ru(s)": [1.68]}, "own_bonds_Å": {"N1–H2": 1.03, "N1–H4": 1.03}, "bader_charge_e": -0.34, "bader_charges_e": {"N1": -1.02, "H2": 0.32, "H3": 0.05, "H4": 0.31}, "work_function_eV": {"the_layer_alone": 3.42, "with_it": 3.4}, "wavenumbers_cm-1": "410i 134 153 316 396 449 600 770 1234 1459 3306 3427", "to_the_nearest_spectators_Å": ["H3–N(l) 2.36", "N1–N(l) 2.93", "N1–N(l) 3.01"], "structure_Å": "N1 0.00 0.00 1.63; H2 0.14 -0.83 2.21; H3 -0.92 -0.06 0.11; H4 0.01 0.83 2.23; Ru(s) 1.45 0.15 0.10; Ru(s) -2.22 -0.21 -0.95; N(l) -3.15 -0.30 0.83; N(l) 2.31 1.70 1.03; N(l) 2.71 -1.14 1.01"}}, "run_times": ["a search for a fragment's layers with the learned potential PET-MAD (128 atoms): 2,091 s on 16 vCPUs (AMD EPYC).", "anneals by molecular dynamics, and relaxations with a learned potential, and not DFT (104 atoms): 143 s on one shared H100.", "relaxations with a learned potential, and not DFT (104 atoms): 1 s on one shared H100.", "rev-vdW-DF2 relaxation of a slab in our DFT code, 4 runs (104 atoms): 121 to 157 s each on 16 vCPUs (AMD EPYC, Intel Xeon).", "rev-vdW-DF2 single point on a slab in our DFT code, with a search for lower electronic states, 3 runs (104 to 108 atoms): 117 to 538 s each on 16 vCPUs (AMD EPYC, Intel Xeon).", "a search for a fragment's poses with the learned potential PET-MAD (84 atoms): 68 s on 16 vCPUs (AMD EPYC).", "a search for a step's saddles with the learned potential PET-MAD, 2 runs (84 to 108 atoms): 1,104 to 1,112 s each on 16 vCPUs (AMD EPYC).", "a search for a fragment's poses among spectators with the learned potential PET-MAD (108 atoms): 180 s on 16 vCPUs (AMD EPYC).", "rev-vdW-DF2 search for a saddle and its ends in our DFT code, with the learned potential PET-MAD choosing the steps (108 atoms): 822 s on 16 vCPUs (AMD EPYC).", "r²SCAN+rVV10 single point on a slab in our DFT code, with a search for lower electronic states, 2 runs (104 to 108 atoms): 179 to 251 s each on 16 vCPUs (AMD EPYC).", "optB88-vdW single point on a slab in our DFT code, with a search for lower electronic states, 2 runs (104 to 108 atoms): 75 to 83 s each on 16 vCPUs (AMD EPYC).", "RPBE single point on a slab in our DFT code, with a search for lower electronic states, 2 runs (104 to 108 atoms): 60 to 80 s each on 16 vCPUs (Intel Xeon).", "rev-vdW-DF2 force constants of an adsorbate by finite differences in our DFT code (108 atoms): 536 s on 16 vCPUs (AMD EPYC)."]}